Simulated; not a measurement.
{"step": "Ti(cyclo[CCHCHCHCH])* → Ti* + cyclo[CCHCHCHCH]*", "face": "TiN(100)", "about": "Part of a network of reactions for the thermal atomic layer deposition of TiN on itself. The slab was cut from the crystal at rev-vdW-DF2's lattice (a = 4.230 Å), and is 6.4 Å thick, with its lowest 50% of atoms held and N and Ti outermost. In rev-vdW-DF2 it had the lowest surface energy of 6 endings with the film's own formula, of 6 low-index faces that aren't polar, each in its smallest cell. In rev-vdW-DF2's tests of this slab with Cl, CO and an adatom, a finer k-mesh than the energies' moved an energy of adsorption by up to 0.03 eV (1.4%), a wider cell (where the site was the same) by 0.010 eV (0.5%), and more held layers by 0.12 eV (6.2%), where the percentages are of those energies' mean size. Its low work function can bring the program's warning of density in the vacuum, but 7.5 Å more vacuum moved the energies of NH₃, NH₂ and Br by under 0.001 eV (0.1% of their binding). Vibrations are taken on a rigid slab, so by the reduced mass the stretch of a bond to one of its N, other than H's, can be a quarter or more too low.", "method": "Plane-wave PAW DFT in our DFT code. rev-vdW-DF2 made the structures and vibrations, from starts that learned potentials proposed, and r²SCAN+rVV10, optB88-vdW and RPBE are single points on those structures. optB88-vdW is close kin to rev-vdW-DF2, so their agreement shows little, and RPBE has no dispersion, so it binds large fragments too weakly. A star marks what is adsorbed. Each fragment is alone in its cell on a clean face, where a film that grows is crowded and rough. Energies are electronic, with no zero-point energy unless they say so. The slab is Ti48N48, with its lowest 48 atoms held, in a cell of 1.07 nm² by 25 Å, with a dipole correction. Its k-mesh is 2×2 shifted for structures and 3×3 for energies, which are extrapolated from a Gaussian smearing of 0.2 eV. Each energy had a search for lower electronic states. rev-vdW-DF2's also tested for a magnet, and the other methods have spin only where it found one. Wavenumbers are with the slab held still, so by the reduced mass the stretch of a bond to one of its atoms is too low, by up to about half where that atom is much the lighter. Reactants and products are each at their lowest found, and apart, from runs that aren't among those timed here. Atoms count as bonded within 1.22 times the sum of their covalent radii plus 0.1 Å, and hollows of different stacking aren't told apart.", "search": "The learned potential PET-MAD began 64 scans, and refined the lowest, which it also tried at 24 other places. Another learned potential climbed from 32 copies of the lowest tops. DFT tried 2 of the lowest paths, and a lower one may exist. Moves between sites and conformers are taken to be faster than the step. One calculator jumped between all these structures, which is the likely cause of any warning on its trajectory's energy.", "known_errors": ["Against 15 barriers of small molecules on Ru, Rh, Ir and NiAl, derived from measurements (three are those of functionals that match molecular beams, one of them RPBE), the mean absolute error was 0.41 eV (46% of the mean size) in rev-vdW-DF2, 0.50 (55%) in r²SCAN+rVV10, 0.35 (39%) in optB88-vdW and 0.16 (18%) in RPBE. On average rev-vdW-DF2 put the 7 from the gas 0.56 eV (77%) too low, the 5 splittings on the surface 0.29 eV (31%) too low and the 3 recombinations 0.28 eV (22%) too high. In rev-vdW-DF2, 29 differences between them of over 0.2 eV (0.87 on average) were 58% off, and 86% had the right sign. So rev-vdW-DF2 missed our pass mark (0.2 eV and 25%, with differences under 50% off and 85% right in sign). RPBE met it. Trends between faces are barely tested. No measured case had a halogen, a precursor or a large ligand, or was on Mo or a silicide.", "In all 26 whole reactions that were checked against tabulated enthalpies (of metal halides, carbonyls and RuO₄), all four methods put the way from the gaseous precursor to the film too far uphill, by a mean 1.6 to 1.9 eV a molecule (47% to 57% of the mean size). Their spread doesn't show this error, and how it's shared among the steps is unknown.", "A random 162 steps were searched again on PET-MAD alone, about three times as hard and from another seed. In rev-vdW-DF2 its top was over 0.1 eV lower (about 14% of a typical barrier) in 24, and that much higher in 11. Only 10 of the lower ones were converged saddles that lead to the products, and those were at most 0.5 eV lower.", "As a test of the program alone, VASP made r²SCAN+rVV10 single points on the same structures for 1099 steps of smaller fragments without spin. Its barriers differed from our DFT code's by a mean 0.004 eV (0.6% of their mean size), and by at most 0.03."], "outcome": "The top is a saddle that was converged on DFT's forces, with a negative curvature along its mode. DFT relaxations from its two sides gave the structures before and after it. Those could stop at 0.05 eV/Å, so either may be a shelf and no true minimum.", "top_above_the_reactants_eV": {"rev-vdW-DF2": 2.98, "r²SCAN+rVV10": 3.2, "optB88-vdW": 2.87, "RPBE": 2.91, "range": "0.33 eV, 11% of their mean size (0.33 eV without RPBE)"}, "reaction_energy_eV": {"rev-vdW-DF2": 2.36, "r²SCAN+rVV10": 2.75, "optB88-vdW": 2.3, "RPBE": 2.86, "range": "0.56 eV, 22% of their mean size (0.45 eV without RPBE)", "signs": "agree"}, "rates": {"about": "By transition-state theory, at kT/h over the highest in free energy of the top and the two sides, with no tunnelling, diffusion or count of equivalent paths. Where two fragments meet, a constant is per site, and is to be multiplied by both coverages. The adsorbate's atoms vibrate harmonically on a rigid slab, with imaginary modes and those under 50 cm⁻¹ raised to that, which understates the entropy of what is loosely bound.", "°C": [200, 300, 400], "forward": {"rev-vdW-DF2_zero_point_change_to_the_top_eV": -0.07, "rev-vdW-DF2_prefactor_over_the_top_at_300_°C_per_s": "2.7e+13", "log10_rate_constant_per_s": {"rev-vdW-DF2": [-17.7, -12.2, -8.3], "r²SCAN+rVV10": [-20.0, -14.1, -9.9], "optB88-vdW": [-16.5, -11.2, -7.5], "RPBE": [-17.2, -11.8, -8.1], "range": [3.5, 2.9, 2.4], "range_without_RPBE": [3.5, 2.9, 2.4]}}, "backward": {"rev-vdW-DF2_zero_point_change_to_the_top_eV": -0.03, "rev-vdW-DF2_prefactor_over_the_top_at_300_°C_per_s": "3.8e+13", "log10_rate_constant_per_s": {"rev-vdW-DF2": [7.2, 8.3, 9.2], "r²SCAN+rVV10": [9.0, 9.8, 10.4], "optB88-vdW": [7.8, 8.8, 9.6], "RPBE": [13.0, 13.1, 13.1], "range": [5.8, 4.8, 3.9], "range_without_RPBE": [1.8, 1.5, 1.2]}}}, "in_rev-vdW-DF2": {"apart": {"Ti(cyclo[CCHCHCHCH])*": "Ti to 1 N and 4 Ti; C to 1 Ti", "Ti*": "Ti to 2 N and 2 Ti", "cyclo[CCHCHCHCH]*": "C to 1 Ti (×3)"}, "along_the_path": {"before": {"eV_against_the_top_on_the_structures_mesh": -3.03, "parting_Ti1–C9_Å": 2.27, "bonded": "Ti to 1 N and 4 Ti; C to 1 Ti"}, "top": {"eV_against_the_top_on_the_structures_mesh": 0.0, "parting_Ti1–C9_Å": 3.51, "bonded": "Ti to 1 N and 4 Ti; C to 1 Ti"}, "after": {"eV_against_the_top_on_the_structures_mesh": -0.6, "parting_Ti1–C9_Å": 4.93, "bonded": "Ti to 1 N and 4 Ti; C to 1 Ti (×3)"}}, "at_the_top": {"bonds_to_the_slab_Å": {"Ti1–N(s)": [1.88], "Ti1–Ti(s)": [2.8, 2.81, 3.09, 3.1], "C2–Ti(s)": [2.03]}, "own_bonds_Å": {"C2–C3": 1.43, "C3–C5": 1.41, "C5–C7": 1.42, "C2–C9": 1.45, "C7–C9": 1.41}, "bader_charge_e": -0.33, "bader_charges_e": {"Ti1": 0.63, "C2": -0.46, "C3": -0.1, "C5": -0.07, "C7": -0.08, "C9": -0.19}, "work_function_eV": {"clean": 3.17, "with_it": 3.98}, "d_band_centre_of_the_bonded_atoms_when_clean_eV": 0.79, "moment_of_the_cell_μB": 1.49, "largest_move_of_a_slab_atom_Å": 0.34, "wavenumbers_cm-1": "47i 58 74 81 112 124 170 263 309 568 606 628 701 778 808 836 848 1001 1021 1034 1107 1137 1252 1274 1391 1402 3000 3079 3097 3113", "structure_Å": "Ti1 0.00 0.00 1.86; C2 -3.75 1.35 2.13; C3 -4.77 1.36 3.14; H4 -5.74 0.87 3.06; C5 -4.34 2.13 4.23; H6 -4.90 2.33 5.14; C7 -3.03 2.61 3.95; H8 -2.43 3.24 4.61; C9 -2.66 2.13 2.68; H10 -1.70 2.34 2.19; Ti(s) -0.15 1.99 -0.12; Ti(s) 2.39 0.26 -0.09; Ti(s) -1.91 -0.60 -0.11; Ti(s) 0.68 -2.30 -0.09; N(s) 0.25 -0.16 0.00; Ti(s) -4.28 1.09 0.19"}}, "run_times": ["a search for a fragment's poses with the learned potential PET-MAD (106 atoms): 712 s on 16 vCPUs (AMD EPYC).", "a search for a step's saddles with the learned potential PET-MAD (106 atoms): 4,775 s on 16 vCPUs (Intel Xeon).", "rev-vdW-DF2 search for a saddle and its ends in our DFT code, with the learned potential PET-MAD choosing the steps, 2 runs (106 atoms): 728 to 26,808 s each on 16 vCPUs (Intel Xeon).", "rev-vdW-DF2 relaxation of a slab in our DFT code (96 atoms): 72 s on 16 vCPUs (Intel Xeon).", "rev-vdW-DF2 single point on a slab in our DFT code, with a search for lower electronic states, 2 runs (96 atoms): 53 to 339 s each on 16 vCPUs (AMD EPYC, Intel Xeon).", "r²SCAN+rVV10 single point on a slab in our DFT code, with a search for lower electronic states (96 atoms): 141 s on 16 vCPUs (AMD EPYC).", "optB88-vdW single point on a slab in our DFT code, with a search for lower electronic states (96 atoms): 53 s on 16 vCPUs (AMD EPYC).", "RPBE single point on a slab in our DFT code, with a search for lower electronic states (96 atoms): 125 s on 16 vCPUs (Intel Xeon).", "searches for saddles and their ends with a learned potential, and not DFT (106 atoms): 30 s on one shared H100.", "rev-vdW-DF2 single point on a slab in our DFT code, with a search for lower electronic states (106 atoms): 276 s on 32 vCPUs (AMD EPYC).", "r²SCAN+rVV10 single point on a slab in our DFT code, with a search for lower electronic states (106 atoms): 716 s on 32 vCPUs (Intel Xeon).", "optB88-vdW single point on a slab in our DFT code, with a search for lower electronic states (106 atoms): 260 s on 32 vCPUs (AMD EPYC).", "RPBE single point on a slab in our DFT code, with a search for lower electronic states (106 atoms): 189 s on 32 vCPUs (AMD EPYC).", "rev-vdW-DF2 force constants of an adsorbate by finite differences in our DFT code, 2 runs (106 atoms): 1,639 to 2,015 s each on 16 vCPUs (Intel Xeon)."]}